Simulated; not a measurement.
{"formula": "HfC", "space_group": "Fm-3m", "property": "the elastic constants, and the bulk, shear and Young's moduli", "method": {"name": "small strains, starting from the crystal as relaxed in PBE+D3", "program": "our DFT code", "run_in": "PBE+D3", "as_run": ["Our DFT code strained the relaxed crystal, in PBE+D3."], "in_general": "The cell is strained slightly along each independent direction, its atoms are relaxed, and the elastic constants are read from the stresses, in the ground state's own method and magnetic order. The moduli are Hill's means for a dense polycrystal at 0 K. They say how a perfect crystal gives at first, and nothing of when it yields or breaks. Our DFT code, VASP or ABINIT gives the forces and stresses, and our own scripts fit the constants to them. Outside our DFT code they also relax the atoms, and they correct VASP's stress for its cutoff."}, "notes": ["Our DFT code strained the relaxed crystal, in PBE+D3."], "values": {"bulk_modulus_in_GPa": 244, "shear_modulus_in_GPa": 190, "Young's_modulus_in_GPa": 453}, "structure": {"cell": {"a": 4.62}, "sites": [["Hf", "4a", 0, 0, 0], ["C", "4b", 0.5, 0.5, 0.5]], "relaxed_in": "PBE+D3", "starting_structure": "a calculated one from the Materials Project"}, "notes_on_the_results": {"notes": ["Elastic constants in GPa (atoms relaxed under strains of about 2%): C₁₁ = 533, C₁₂ = 99.7, C₄₄ = 175.", "A polycrystal, by Hill's mean: bulk modulus 244 GPa, shear modulus 190 GPa, Young's modulus 453 GPa, Poisson's ratio 0.19."]}, "run_times": {"this_calculation": ["Our DFT code, PBE+D3 relaxation in a fixed cell for the elastic constants, 2 runs (2 atoms, 25×25×25 k-mesh, 1 step): 3 to 7 s each on 16 vCPUs (AMD EPYC)."]}}